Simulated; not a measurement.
{"fragment": "CH3C(CH)OH", "formula": "C3H5O", "face": "Ru(0001)", "about": "Part of a network of reactions for the thermal atomic layer deposition of Ru on itself. The slab was cut from the crystal at rev-vdW-DF2's lattice (a = 2.711, c = 4.276 Å), and is 6.4 Å thick, with its lowest 50% of atoms held. In rev-vdW-DF2's tests of this slab with Cl, CO and an adatom, a finer k-mesh than the energies' moved an energy of adsorption by up to 0.01 eV (0.5%), a wider cell (where the site was the same) by 0.01 eV (0.6%), and more held layers by 0.07 eV (3.3%), where the percentages are of those energies' mean size.", "method": "Plane-wave PAW DFT. rev-vdW-DF2 made the structures and vibrations, from starts that learned potentials proposed, and r²SCAN+rVV10, optB88-vdW and RPBE are single points on those structures. optB88-vdW is close kin to rev-vdW-DF2, so their agreement shows little, and RPBE has no dispersion, so it binds large fragments too weakly. A star marks what is adsorbed. Each fragment is alone in its cell on a clean face, where a film that grows is crowded and rough. Energies are electronic, with no zero-point energy unless they say so. The slab is Ru64, with its lowest 32 atoms held, in a cell of 1.02 nm² by 25 Å, with a dipole correction. Its k-mesh is 2×2 shifted for structures and 3×3 shifted for energies, which are extrapolated from a Gaussian smearing of 0.2 eV. Each energy had a search for lower electronic states. rev-vdW-DF2's also tested for a magnet, and the other methods have spin only where it found one. Free molecules and solids were relaxed in rev-vdW-DF2 too, in cells and meshes of their own, and each method has one cutoff for them and the slab. Atoms count as bonded within 1.22 times the sum of their covalent radii plus 0.1 Å, and hollows of different stacking aren't told apart. Wavenumbers are with the slab held still, so by the reduced mass the stretch of a bond to one of its atoms is too low, by up to about half where that atom is much the lighter.", "search": "The learned potential PET-MAD relaxed 56 starts, which were made by docking it at random sites. It then tried 32 changes to the lowest. Another learned potential relaxed 96 more starts. DFT relaxed 5 of the proposed structures.", "known_errors": ["Against 9 binding energies of H, O and small molecules on Ru, Rh and Ir, derived from measurements, the mean absolute error was 0.33 eV (29% of the mean size) in rev-vdW-DF2, 0.49 (43%) in r²SCAN+rVV10, 0.33 (29%) in optB88-vdW and 0.29 (25%) in RPBE. In rev-vdW-DF2, all of them were too strong. RPBE's error is mostly that of NH₃ and two alkanes, which it binds too weakly or not at all. In rev-vdW-DF2, 7 differences between them of over 0.2 eV (0.61 on average) were 25% off, and 100% had the right sign. So rev-vdW-DF2 missed our pass mark (0.2 eV and 25%, with differences under 50% off and 85% right in sign). Trends between faces are barely tested. No measured case had a halogen, a precursor or a large ligand, or was on Mo or a compound.", "A random 75 early fragments were searched again, about three times as hard and from another seed. In rev-vdW-DF2 that found a state over 0.1 eV lower (3% of a mean formation energy) in 6 of them, by at most 0.8 eV. The larger ones among them had had about 50 to 65 starts on PET-MAD, where later ones have 112."], "formation_energy_eV": {"reaction": "3 CH4(g) + H2O(g) → CH3C(CH)OH* + 4.5 H2(g)", "rev-vdW-DF2": 1.99, "r²SCAN+rVV10": 2.13, "optB88-vdW": 2.07, "RPBE": 3.57, "range": "1.58 eV, 65% of their mean size (0.14 eV without RPBE)", "signs": "agree"}, "in_rev-vdW-DF2": {"bonded": "C to 3 Ru; C to 1 Ru; O to 1 Ru", "bonds_to_the_slab_Å": {"C1–Ru(s)": [2.04, 2.15, 2.3], "C3–Ru(s)": [2.18], "O8–Ru(s)": [2.29]}, "own_bonds_Å": {"C1–H2": 1.14, "C1–C3": 1.44, "C3–C4": 1.5, "C4–H5": 1.1, "C4–H6": 1.1, "C4–H7": 1.1, "C3–O8": 1.45, "O8–H9": 0.98}, "bader_charge_e": -0.45, "bader_charges_e": {"C1": -0.4, "H2": 0.02, "C3": 0.3, "C4": 0.03, "H5": 0.02, "H6": 0.01, "H7": 0.03, "O8": -1.02, "H9": 0.56}, "work_function_eV": {"clean": 5.3, "with_it": 4.52}, "d_band_centre_of_the_bonded_atoms_when_clean_eV": -1.46, "largest_move_of_a_slab_atom_Å": 0.09, "wavenumbers_cm-1": "104 124 164 227 266 273 355 465 480 539 573 690 750 947 992 1027 1119 1149 1344 1355 1421 1430 2516 2916 2979 3024 3523", "poses_and_their_eV_above_it_on_the_structures_mesh": [["C to 3 Ru; C to 1 Ru; O to 1 Ru", 0.0], ["C to 3 Ru; C to 1 Ru; O to 1 Ru", 0.03], ["C to 3 Ru; H to 1 Ru; C to 1 Ru", 0.1], ["C to 3 Ru; H to 1 Ru", 0.16], ["C to 3 Ru; H to 1 Ru; C to 1 Ru", 0.17]], "structure_Å": "C1 0.00 0.00 1.48; H2 -0.89 -0.52 1.97; C3 1.26 -0.30 2.11; C4 1.41 -1.24 3.28; H5 1.21 -0.71 4.22; H6 2.42 -1.67 3.32; H7 0.70 -2.07 3.18; O8 2.14 0.84 2.21; H9 3.01 0.53 2.55; Ru(s) -1.49 -0.99 0.04; Ru(s) 1.26 -1.00 0.05; Ru(s) -0.15 1.44 0.04; Ru(s) 2.59 1.37 0.02"}, "run_times": ["a search for a fragment's poses with the learned potential PET-MAD (73 atoms): 157 s on 16 vCPUs (AMD EPYC).", "relaxations with a learned potential, and not DFT (73 atoms): 15 s on one shared H100.", "rev-vdW-DF2 relaxation of a slab, 6 runs (64 to 73 atoms): 29 to 116 s each on 16 vCPUs (AMD EPYC).", "rev-vdW-DF2 single point on a slab, with a search for lower electronic states, 3 runs (64 to 73 atoms): 18 to 319 s each on 16 vCPUs (AMD EPYC).", "r²SCAN+rVV10 single point on a slab, with a search for lower electronic states, 2 runs (64 to 73 atoms): 115 to 139 s each on 16 vCPUs (AMD EPYC).", "optB88-vdW single point on a slab, with a search for lower electronic states, 2 runs (64 to 73 atoms): 35 to 64 s each on 16 vCPUs (AMD EPYC).", "RPBE single point on a slab, with a search for lower electronic states, 2 runs (64 to 73 atoms): 31 to 56 s each on 16 vCPUs (AMD EPYC).", "rev-vdW-DF2 force constants of an adsorbate by finite differences in the DFT code, 2 runs (73 atoms): 294 to 404 s each on 16 vCPUs (AMD EPYC)."]}